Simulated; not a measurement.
{"formula": "HfPdAu6", "space_group": "C2/m", "property": "orbital make-up of the electronic states", "method": {"name": "r²SCAN, with Löwdin's projections of the states", "program": "our DFT code", "known_error": "In our tests on 61 crystals, our DFT code and VASP agreed within 0.05 eV on a centre and 1 point on a share nine times in ten, but another choice of orbitals often changes a share by 10 to 60% of itself, and typically moves a centre by 0.1 eV, or by 0.3 for an early metal's d and 0.7 for a metal's p."}, "notes": ["Our DFT code projects the states on free atoms' orbitals, made orthogonal by Löwdin's method, and our own script averages over energy, so counts and shares are approximate.", "A shell's centre is the mean energy of the middle 80% of its filled states, over all its element's atoms, and its marks are the means around their 10% and 90% points. Its count includes its share of the bonds, so a formally empty shell has one too.", "Energies are from the Fermi level, and states are counted down to −12 eV, or −17 for Hf 5d. A shell may have gaps between its marks, so its centre is a mean and needn't be a level. Weight in a distant band can pull a mark far out, and the centre too.", "Densities of states are of both spins, and are converged to about 5%, except beside narrow peaks and in dips. Those at the Fermi level are averaged over about 0.1 eV, so beside a steep edge they take in its tail.", "The rest of the states lies in shells that aren't named, such as most elements' outer s, or in no orbital, as between the atoms. Most metals' empty p shells aren't projected on, so their neighbours' counts and shares take in part of that weight.", "These states are calculated without spin–orbit coupling, which would split Au 5d and Hf 5d."], "values": {"filled_shells": {"Hf 5d": {"electrons_per_atom": 3.0, "centre_eV": -3.57, "lower_mark_eV": -6.9, "upper_mark_eV": -0.4}, "Pd 4d": {"electrons_per_atom": 9.5, "centre_eV": -2.15, "lower_mark_eV": -4.9, "upper_mark_eV": -1.1}, "Au 5d": {"electrons_per_atom": 9.7, "centre_eV": -4.75, "lower_mark_eV": -6.6, "upper_mark_eV": -2.7}}, "states_at_the_fermi_level_per_eV_per_atom": 0.41, "mean_states_per_eV_per_atom_in_ranges_from_the_fermi_level": {"−1.5 to 0 eV": 0.56, "−0.3 to 0 eV": 0.39, "0 to 0.3 eV": 0.39, "0 to 1.5 eV": 0.37}, "shares_at_the_fermi_level_percent": {"Hf 5d": 30, "Au 5d": 20, "Pd 4d": 11, "the rest": 39}, "states_at_the_fermi_level_per_eV_per_atom_of_its_element": {"Hf 5d": 1.0, "Pd 4d": 0.36, "Au 5d": 0.11}}, "structure": {"cell": {"a": 9.087, "b": 4.139, "c": 8.402, "beta": 118.11}, "sites": [["Hf", "2a", 0, 0, 0], ["Pd", "2c", 0, 0, 0.5], ["Au", "4i", 0.2478, 0, 0.375], ["Au", "4i", 0.2489, 0, 0.8726], ["Au", "4i", 0.499, 0, 0.7506]], "relaxed_in": "r²SCAN", "starting_structure": "a calculated one from the Alexandria database"}, "ground_state": {"method": "r²SCAN", "program": "our DFT code", "energy_above_hull_meV_per_atom": 44, "magnetic_order": "none"}, "notes_on_the_results": {"notes": ["Within 1.5 eV of the Fermi level the density of states, per eV and atom and averaged over about 0.1 eV, is highest (1.32) at the lower end of that range. Within 1.5 eV of the Fermi level it is lowest (0.30) at +0.80 eV."]}, "run_times": {"this_property": ["Our DFT code, r²SCAN single point with density of states (8 atoms, 10×10×10 k-mesh, 18×18×18 k-mesh for the density of states): 53 s on 16 vCPUs (AMD EPYC)."]}}